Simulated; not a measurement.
{"step": "BH2Cl* → BHCl* + H*", "face": "Ni(111)", "about": "Part of a network of reactions for the thermal atomic layer deposition of Ni on itself. The slab was cut from the crystal at rev-vdW-DF2's lattice (a = 3.497 Å), and is 6.1 Å thick, with its lowest 50% of atoms held. It's a magnet in rev-vdW-DF2, with up to 0.7 μB on an atom, and the learned potentials that proposed its structures take no spin. In rev-vdW-DF2's tests of this slab with Cl, CO and an adatom, a finer k-mesh than the energies' moved an energy of adsorption by up to 0.01 eV (0.8%), a wider cell (where the site was the same) by 0.007 eV (0.4%), and more held layers by 0.01 eV (0.6%), where the percentages are of those energies' mean size. r²SCAN+rVV10 makes the clean slab a stronger magnet than rev-vdW-DF2 does (0.81 μB an atom against 0.65), and can stand apart on it: counted from CH₄ and H₂, it puts a C atom 0.48 eV higher, against at most 0.13 on the pure metals without spin.", "method": "Plane-wave PAW DFT in our DFT code. rev-vdW-DF2 made the structures and vibrations, from starts that learned potentials proposed, and r²SCAN+rVV10, optB88-vdW and RPBE are single points on those structures. optB88-vdW is close kin to rev-vdW-DF2, so their agreement shows little, and RPBE has no dispersion, so it binds large fragments too weakly. A star marks what is adsorbed. Each fragment is alone in its cell on a clean face, where a film that grows is crowded and rough. Energies are electronic, with no zero-point energy unless they say so. The slab is Ni64, with its lowest 32 atoms held, in a cell of 0.85 nm² by 22.5 Å, with a dipole correction. Its k-mesh is 2×2 shifted for structures and 3×3 shifted for energies, which are extrapolated from a Gaussian smearing of 0.2 eV. Each energy had a search for lower electronic states. rev-vdW-DF2's also tested for a magnet, and the other methods have spin only where it found one. Wavenumbers are with the slab held still, so by the reduced mass the stretch of a bond to one of its atoms is too low, by up to about half where that atom is much the lighter. Reactants and products are each at their lowest found, and apart, from runs that aren't among those timed here. Free molecules and solids were relaxed in rev-vdW-DF2 too, in cells and meshes of their own, and each method has one cutoff for them and the slab. Atoms count as bonded within 1.22 times the sum of their covalent radii plus 0.1 Å, and hollows of different stacking aren't told apart.", "search": "The learned potential PET-MAD began 18 scans and 40 guesses with the bonds half made, and refined the lowest, which it also tried at 24 other places. Another learned potential climbed from 32 copies of the lowest tops. DFT tried 3 of the lowest paths, and a lower one may exist. Moves between sites and conformers are taken to be faster than the step. One calculator jumped between all these structures, which is the likely cause of any warning on its trajectory's energy.", "known_errors": ["Against 15 barriers of small molecules on Ru, Rh, Ir and NiAl, derived from measurements (three are those of functionals that match molecular beams, one of them RPBE), the mean absolute error was 0.41 eV (46% of the mean size) in rev-vdW-DF2, 0.50 (55%) in r²SCAN+rVV10, 0.35 (39%) in optB88-vdW and 0.16 (18%) in RPBE. On average rev-vdW-DF2 put the 7 from the gas 0.56 eV (77%) too low, the 5 splittings on the surface 0.29 eV (31%) too low and the 3 recombinations 0.28 eV (22%) too high. In rev-vdW-DF2, 29 differences between them of over 0.2 eV (0.87 on average) were 58% off, and 86% had the right sign. So rev-vdW-DF2 missed our pass mark (0.2 eV and 25%, with differences under 50% off and 85% right in sign). RPBE met it. Trends between faces are barely tested. No measured case had a halogen, a precursor or a large ligand, or was on Mo or a silicide.", "A random 162 steps were searched again on PET-MAD alone, about three times as hard and from another seed. In rev-vdW-DF2 its top was over 0.1 eV lower (about 14% of a typical barrier) in 24, and that much higher in 11. Only 10 of the lower ones were converged saddles that lead to the products, and those were at most 0.5 eV lower.", "As a test of the program alone, VASP made r²SCAN+rVV10 single points on the same structures for 1099 steps of smaller fragments without spin. Its barriers differed from our DFT code's by a mean 0.004 eV (0.6% of their mean size), and by at most 0.03."], "outcome": "The top is a saddle that was converged on DFT's forces, with a negative curvature along its mode. DFT relaxations from its two sides gave the structures before and after it. Those could stop at 0.05 eV/Å, so either may be a shelf and no true minimum.", "top_above_the_reactants_eV": {"rev-vdW-DF2": 0.17, "r²SCAN+rVV10": 0.33, "optB88-vdW": 0.2, "RPBE": 0.05, "range": "0.28 eV, 149% of their mean size (0.16 eV without RPBE)"}, "top_above_the_free_molecule_eV": {"rev-vdW-DF2": -1.73, "r²SCAN+rVV10": -1.93, "optB88-vdW": -1.56, "RPBE": -1.0, "range": "0.93 eV, 60% of their mean size (0.37 eV without RPBE)", "signs": "agree"}, "reaction_energy_eV": {"rev-vdW-DF2": -0.27, "r²SCAN+rVV10": -0.02, "optB88-vdW": -0.24, "RPBE": -0.37, "range": "0.35 eV, 156% of their mean size (0.25 eV without RPBE)", "signs": "too near zero to tell"}, "rates": {"about": "By transition-state theory, at kT/h over the highest in free energy of the top and the two sides, with no tunnelling, diffusion or count of equivalent paths. Where two fragments meet, a constant is per site, and is to be multiplied by both coverages. The adsorbate's atoms vibrate harmonically on a rigid slab, with imaginary modes and those under 50 cm⁻¹ raised to that, which understates the entropy of what is loosely bound.", "°C": [200, 300, 400], "forward": {"rev-vdW-DF2_zero_point_change_to_the_top_eV": -0.11, "rev-vdW-DF2_prefactor_over_the_top_at_300_°C_per_s": "2.3e+13", "log10_rate_constant_per_s": {"rev-vdW-DF2": [12.6, 12.8, 13.0], "r²SCAN+rVV10": [10.9, 11.4, 11.8], "optB88-vdW": [12.2, 12.5, 12.7], "RPBE": [13.0, 13.1, 13.1], "range": [2.1, 1.7, 1.3], "range_without_RPBE": [1.7, 1.4, 1.2]}}, "backward": {"rev-vdW-DF2_zero_point_change_to_the_top_eV": -0.03, "rev-vdW-DF2_prefactor_over_the_top_at_300_°C_per_s": "9.6e+12", "log10_rate_constant_per_s": {"rev-vdW-DF2": [8.6, 9.4, 10.0], "r²SCAN+rVV10": [9.5, 10.2, 10.6], "optB88-vdW": [8.5, 9.3, 9.9], "RPBE": [7.9, 8.8, 9.4], "range": [1.6, 1.4, 1.2], "range_without_RPBE": [1.0, 0.9, 0.7]}}, "from_the_gas": {"about": "Of an ideal gas that is trapped at every collision, and then either leaves or takes this step, on 15 sites a nm².", "collisions_per_site_and_s_at_10_Pa": [12000.0, 11000.0, 9700.0], "log10_chance_per_collision": {"rev-vdW-DF2": [0.0, 0.0, 0.0], "r²SCAN+rVV10": [0.0, 0.0, 0.0], "optB88-vdW": [0.0, 0.0, 0.0], "RPBE": [0.0, 0.0, 0.0], "range": [0.0, 0.0, 0.0], "range_without_RPBE": [0.0, 0.0, 0.0]}}}, "in_rev-vdW-DF2": {"apart": {"BH2Cl*": "B to 3 Ni; H to 1 Ni (×2); Cl to 1 Ni", "BHCl*": "B to 3 Ni; H to 1 Ni", "H*": "H to 3 Ni"}, "along_the_path": {"before": {"eV_against_the_top_on_the_structures_mesh": -0.17, "parting_B1–H3_Å": 1.3, "bonded": "B to 3 Ni; H to 1 Ni (×2); Cl to 1 Ni"}, "top": {"eV_against_the_top_on_the_structures_mesh": 0.0, "parting_B1–H3_Å": 1.64, "bonded": "B to 3 Ni; H to 1 Ni (×2)"}, "after": {"eV_against_the_top_on_the_structures_mesh": -0.41, "parting_B1–H3_Å": 2.67, "bonded": "B to 3 Ni; H to 1 Ni; H to 3 Ni"}}, "at_the_top": {"bonds_to_the_slab_Å": {"B1–Ni(s)": [1.98, 2.0, 2.13], "H2–Ni(s)": [1.57], "H3–Ni(s)": [1.53]}, "own_bonds_Å": {"B1–H2": 1.37, "B1–Cl4": 1.78}, "bader_charge_e": -0.23, "bader_charges_e": {"B1": 0.92, "H2": -0.34, "H3": -0.17, "Cl4": -0.64}, "work_function_eV": {"clean": 5.33, "with_it": 5.38}, "d_band_centre_of_the_bonded_atoms_when_clean_eV": -1.46, "moment_of_the_cell_μB": {"clean": 41.45, "with_it": 40.48}, "largest_move_of_a_slab_atom_Å": 0.09, "wavenumbers_cm-1": "536i 64 80 192 284 338 453 619 827 1266 1705 1724", "structure_Å": "B1 0.00 0.00 1.48; H2 1.14 0.75 1.63; H3 0.65 -1.50 1.36; Cl4 -0.78 0.06 3.08; Ni(s) -1.37 0.79 0.05; Ni(s) -0.14 -1.36 0.05; Ni(s) 1.13 0.85 0.07"}}, "notes": ["No barrier was sought between the gas and its adsorbed state."], "run_times": ["a search for a fragment's poses with the learned potential PET-MAD (68 atoms): 137 s on 16 vCPUs (AMD EPYC).", "a search for a step's saddles with the learned potential PET-MAD (68 atoms): 750 s on 16 vCPUs (AMD EPYC).", "rev-vdW-DF2 search for a saddle and its ends in our DFT code, with the learned potential PET-MAD choosing the steps, 2 runs (68 atoms): 585 to 962 s each on 16 vCPUs (Intel Xeon).", "rev-vdW-DF2 relaxation of a slab in our DFT code (64 atoms): 78 s on 16 vCPUs (AMD EPYC).", "rev-vdW-DF2 single point on a slab in our DFT code, with a search for lower electronic states, 3 runs (64 to 68 atoms): 145 to 169 s each on 16 vCPUs (AMD EPYC, Intel Xeon).", "r²SCAN+rVV10 single point on a slab in our DFT code, with a search for lower electronic states, 2 runs (64 to 68 atoms): 550 to 982 s each on 16 vCPUs (Intel Xeon).", "optB88-vdW single point on a slab in our DFT code, with a search for lower electronic states, 2 runs (64 to 68 atoms): 143 to 158 s each on 16 vCPUs (AMD EPYC).", "RPBE single point on a slab in our DFT code, with a search for lower electronic states, 2 runs (64 to 68 atoms): 245 to 316 s each on 16 vCPUs (AMD EPYC, Intel Xeon).", "searches for saddles and their ends with a learned potential, and not DFT (68 atoms): 17 s on one shared H100.", "rev-vdW-DF2 force constants of an adsorbate by finite differences in our DFT code (68 atoms): 620 s on 16 vCPUs (AMD EPYC)."]}